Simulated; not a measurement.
{"formula": "HfZrAuN", "space_group": "Cmcm", "property": "orbital make-up of the electronic states", "method": {"name": "r²SCAN, with Löwdin's projections of the states", "program": "our DFT code", "known_error": "In our tests on 61 crystals, our DFT code and VASP agreed within 0.05 eV on a centre and 1 point on a share nine times in ten, but another choice of orbitals often changes a share by 10 to 60% of itself, and typically moves a centre by 0.1 eV, or by 0.3 for an early metal's d and 0.7 for a metal's p."}, "notes": ["Our DFT code projects the states on free atoms' orbitals, made orthogonal by Löwdin's method, and our own script averages over energy, so counts and shares are approximate.", "A shell's centre is the mean energy of the middle 80% of its filled states, over all its element's atoms, and its marks are the means around their 10% and 90% points. Its count includes its share of the bonds, so a formally empty shell has one too.", "What a shell has below the lowest energy that is counted, as in the 2s bands of N, O and F, is left out, so its count can be short.", "Energies are from the Fermi level, and states are counted down to −12 eV. A shell may have gaps between its marks, so its centre is a mean and needn't be a level. Weight in a distant band can pull a mark far out, and the centre too.", "Densities of states are of both spins, and are converged to about 5%, except beside narrow peaks and in dips. Those at the Fermi level are averaged over about 0.1 eV, so beside a steep edge they take in its tail.", "The rest of the states lies in shells that aren't named, such as most elements' outer s, or in no orbital, as between the atoms. Most metals' empty p shells aren't projected on, so their neighbours' counts and shares take in part of that weight.", "These states are calculated without spin–orbit coupling, which would split Au 5d and Hf 5d."], "structure": {"cell": {"a": 3.221, "b": 17.093, "c": 4.579}, "sites": [["Hf", "4c", 0, 0.1062, 0.25], ["Zr", "4c", 0, 0.2879, 0.25], ["Au", "4c", 0, 0.4544, 0.25], ["N", "4c", 0, 0.6947, 0.25]], "relaxed_in": "r²SCAN", "starting_structure": "a calculated one from the Open Quantum Materials Database"}, "values": {"filled_shells": {"Hf 5d": {"electrons_per_atom": 2.8, "centre_eV": -3.01, "lower_mark_eV": -6.4, "upper_mark_eV": -0.5}, "Zr 4d": {"electrons_per_atom": 2.8, "centre_eV": -2.96, "lower_mark_eV": -6.3, "upper_mark_eV": -0.6}, "Au 5d": {"electrons_per_atom": 9.5, "centre_eV": -5.1, "lower_mark_eV": -6.4, "upper_mark_eV": -3.6}, "N 2p": {"electrons_per_atom": 4.1, "centre_eV": -5.3, "lower_mark_eV": -6.6, "upper_mark_eV": -3.8}}, "states_at_the_fermi_level_per_eV_per_atom": 0.24, "mean_states_per_eV_per_atom_in_ranges_from_the_fermi_level": {"−1.5 to 0 eV": 0.53, "−0.3 to 0 eV": 0.27, "0 to 0.3 eV": 0.28, "0 to 1.5 eV": 0.45}, "shares_at_the_fermi_level_percent": {"Hf 5d": 41, "Zr 4d": 31, "Au 5d": 5, "N 2p": 5, "the rest": 19}, "states_at_the_fermi_level_per_eV_per_atom_of_its_element": {"Hf 5d": 0.4, "Zr 4d": 0.3, "Au 5d": 0.047, "N 2p": 0.044}}, "ground_state": {"method": "r²SCAN", "program": "our DFT code", "energy_above_hull_meV_per_atom": 8, "magnetic_order": "none"}, "notes_on_the_results": {"notes": ["Within 1.5 eV of the Fermi level the density of states, per eV and atom and averaged over about 0.1 eV, is highest (0.76) at +1.40 eV. Within 1.5 eV of the Fermi level it is lowest (0.24) at +0.05 eV."]}, "run_times": {"this_property": ["Our DFT code, r²SCAN single point with density of states (8 atoms, 968 k-points, 6,174-point k-mesh for the density of states): 80 s on 16 vCPUs (Intel Xeon)."]}}